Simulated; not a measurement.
{"formula": "Sc2(CN2)3", "space_group": "R-3c", "property": "point defect", "of": {"defect": "Mn on Sc's site"}, "method": {"name": "HSE06 supercell at one k-point, with the atoms held where r²SCAN left them after a search in PBEsol, and corrected for its size", "program": "VASP 6.6.1, with our DFT code for the band gap and the permittivities, and pydefect 0.10.1 for the correction", "known_error": "Twelve levels of V to Ni in five semiconductors, none an oxide or halide, lay 0.2 eV too near the valence band on average and up to 0.75."}, "notes": ["Charges from +4 to −2 were calculated, in a supercell of 66 atoms whose images lie 10.2 Å apart. There, at one mean-value k-point, away from Γ, VASP relaxed 39 defect structures with PBEsol, and then, with r²SCAN, the best at each charge that the defect held. A relaxation stops, often at its first step in the second functional, once it is predicted to gain under 4 meV more in the first or 8 meV in the second, and that gain is counted. One that runs out of steps may have up to 50 meV left. The size correction (after Kumagai and Oba) uses a static permittivity of 7.6 to 18.4 by axis.", "VASP then ran HSE06 on four of the defect's structures and on the perfect cell, with the atoms held. Those are the states that were stable in r²SCAN or might become so, with any other spin that lay lowest in PBEsol but that neither of the two could hold, and the hybrid hasn't tested any other charge. The valence-band top is the perfect cell's highest level, moved by r²SCAN's step from its k-point to the true top, and the gap of 4.7 eV is HSE06's by our DFT code.", "Where Mn has a partly filled d or f shell, its levels are less sure, since its structures and spins come from semilocal functionals, and a hybrid too can misplace such a shell.", "Only the nearest neighbours are listed, so longer bonds may be left out.", "The remaining notes are on the crystal's structure and ground state.", "The gap in r²SCAN is typically 20 to 30% too narrow, by our tests."], "caution": "Some of these results are doubtful; see the notes after them.", "values": {"host_band_gap_eV": 4.67, "stable_charges": [1, 0, -1], "transition_levels": [{"charges": "+1/0", "above_valence_band_eV": 1.02, "below_conduction_band_eV": 3.65}, {"charges": "0/-1", "above_valence_band_eV": 1.76, "below_conduction_band_eV": 2.91}]}, "structure": {"cell": {"a": 5.958, "c": 28.96}, "sites": [["Sc", "12c", 0, 0, 0.1649], ["C", "18e", 0.3026, 0, 0.25], ["N", "36f", 0.0011, 0.4021, 0.957]], "relaxed_in": "r²SCAN", "starting_structure": "a calculated one from the Materials Project"}, "ground_state": {"method": "r²SCAN", "program": "our DFT code", "energy_above_hull_meV_per_atom": 0, "magnetic_order": "none"}, "notes_on_the_results": {"notes": ["As the Fermi level rises through the gap, the defect's charge goes from +1 to 0, then −1. (+1/0) lies 1.02 eV above the valence-band top and 3.65 eV below the conduction-band bottom. (0/−1) lies 1.76 eV above the valence-band top and 2.91 eV below the conduction-band bottom.", "Counting from the valence-band top, the study from r²SCAN's energies, in the same gap, has (+1/0) at 1.53 eV; (0/−1) at 2.08 eV.", "At a charge of +1, with three unpaired electrons and 87% of the atoms' spin on one Mn, it has 6 N at 1.99 to 2.04 Å, where Sc had 6 N at 2.18 to 2.23 Å. At a charge of 0, with four unpaired electrons and 92% of the atoms' spin on one Mn, it has 6 N at 2.01 to 2.34 Å, where Sc had 6 N at 2.18 to 2.23 Å. At a charge of −1, with five unpaired electrons and 96% of the atoms' spin on one Mn, it has 6 N at 2.18 to 2.27 Å, where Sc had 6 N at 2.18 to 2.23 Å.", "In HSE06 some of the charge is in a band at a charge of +4, so that state is left out.", "HSE06 often makes so wide a gap too narrow, by a few tenths of an eV or, in the widest, by over 2 eV, so levels may lie further from one edge or both than is given, and one just inside the true gap may be missed."]}, "run_times": {"this_property": ["Our DFT code, r²SCAN single point (22 atoms, 32 k-points): 6 s on 4 vCPUs (AMD EPYC 9R45).", "Our DFT code, HSE06 single point with band energies (22 atoms, 25 k-points, bands at 6 k-points): 93 s on 16 vCPUs (AMD EPYC).", "Our DFT code, r²SCAN single point with band energies (22 atoms, 64 k-points, bands at 4 k-points): 9 s on 4 vCPUs (AMD EPYC).", "Our DFT code, r²SCAN DFPT Γ-point phonons, permittivity and Born charges with their ground state (22 atoms, 32 k-points, further k-points of its own for the field's response): 82 s on 4 vCPUs (Intel Xeon 6975P-C).", "pydefect, finite-size charge corrections, 44 runs: 2 to 4 s each on 4 vCPUs (AMD EPYC), summing to 1.8 min.", "Its runs, timed or not, include those on the perfect crystal, and the semilocal search for the defect's structures."]}}